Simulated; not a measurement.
{"material": "amorphous SiO₂/largely crystalline HfO₂ with an oxide layer of 50% La and 50% Tm", "family": "dipole layers between amorphous silica and largely crystalline hafnia", "design": {"dopant": "La", "codopant": "Tm", "share": 50}, "added_cations_1e14_per_cm2": {"La": 3.63, "Tm": 3.63}, "method": "Learned potentials made this structure. NEP89 quenched the two films, and PET-MAD relaxed them, and then, with every mass set to 25 u, melted the middle of the stack at 5000 K, held it at 3200 K for 4.5 ps, cooled it to 1400 K in 9 ps and then to 100 K, and relaxed it. r²SCAN in our DFT code at 500 eV (PAW, Γ point, dipole correction) then relaxed it for up to 12 steps, towards 0.12 eV/Å. Atoms tagged 0 stayed where the potentials put them, and those tagged 2 moved as one body. The undoped stacks' and crystalline oxides' values were calculated beforehand in our DFT code, with the same PAW files. A threshold shift is the vacuum step of a blank, which is the same stack with a layer of HfO₂, less this stack's. The learned potential is poor for open 4f shells, so it melted Lu in place of Tm, and only the DFT relaxation tells the two apart. There Tm is trivalent, with its 4f electrons held in the core, so their levels are left out of the gap.", "check_against_measurements": "This method missed its check: for six elements, differences between mean shifts were 0.32 V off, where 0.25 was allowed and predicting no change gives 0.44. That supports a large change's direction, and not its size. The other quantities are unchecked. No measured shift was compared for Tm.", "limits": "There is no silicon channel, gate metal or fixed charge, and the layer was put at the interface by hand. The potentials have no explicit long-range electrostatics. PET-MAD's energies favour large dipoles more than r²SCAN's do, so it probably exaggerates differences between layers. The slab's free faces can set its gap. The melt's height is fixed by an assumed volume for each oxide, which the added thickness mostly repeats.", "note": "This is one small glass. Its step scatters from glass to glass by 0.6 to 1.2 V, depending on the layer, so only the mean of many is a prediction. A state's shares are as our DFT code divides it among the atoms, and another division would give other shares.", "caution": "Some of these results are doubtful; see the notes after them.", "zero_of_the_shifts": "The blank only adds HfO₂ to HfO₂, which should shift nothing, yet its vacuum step lies 0.26 ± 0.05 V from that of the stack with no layer, for an unknown cause. So the zero of these shifts is unsure by about that much, and those from the blank were mostly more negative than the measured ones.", "threshold_shift_of_all_cells_V": {"mean": -0.441, "standard_error": 0.075, "cells": 128, "mean_from_the_stack_with_no_layer": -0.177}, "r2SCAN": {"vacuum_step_hafnia_less_silica_eV": -0.389, "slab_gap_eV": 4.029, "highest_filled_state_shares": {"Si": 0.0, "O": 0.96, "Hf": 0.04, "Tm": 0.0, "La": 0.0}, "lowest_empty_state_shares": {"Si": 0.04, "O": 0.28, "Hf": 0.01, "Tm": 0.02, "La": 0.65}, "threshold_shift_V": -2.012, "largest_force_left_eV_per_angstrom": 0.107, "dopants": {"La": {"effective_coordination_number": 5.41, "oxygen_bond_angstrom": 2.418, "share_of_its_oxygens_on_Si": 0.53, "share_of_its_oxygens_on_Hf": 0.53}, "Tm": {"effective_coordination_number": 4.85, "oxygen_bond_angstrom": 2.192, "share_of_its_oxygens_on_Si": 0.56, "share_of_its_oxygens_on_Hf": 0.44}}, "Si_O_Si_bridges": 40, "oxygens_on_one_Si": 16, "O_O_bonds": 0}, "structure_from_the_learned_potentials": {"cell_angstrom": [10.5, 10.5, 29.0], "elements": "Si O O O O O Si Si Si O O Si O O O O Si O Si O O Si Si O O O Si O O Si O O Si Si O Si O Si O O Si Si Si O O O O O Si O O O O O O O O O Si O O O Si O Si O Si O O O Si O Hf Hf Hf O O O O O O O O O O O O Hf Hf Hf O O Hf Hf Hf O Hf Hf O Hf Hf O O O O O Hf O O O Hf Hf O Hf O O O Hf O Hf O O O O O O O O Hf O O O O O O Hf Hf Hf O Hf O O O O O O O O O Tm La La La O O La Tm Tm O O O O Tm O", "tags": "11100010111010010101100000010100011110001100100101010010101101101001010122221122211221111112112221212121112211112111221221111222221221212221112211111111111111111111", "positions_angstrom": [[10.036, 5.601, 10.91], [8.944, 5.38, 9.748], [5.73, 8.732, 10.009], [1.648, 9.165, 5.471], [3.771, 7.743, 5.093], [7.476, 1.032, 5.734], [3.838, 2.546, 12.497], [8.667, 5.42, 8.147], [7.612, 1.583, 11.718], [0.951, 0.367, 12.655], [4.797, 2.928, 11.21], [5.131, 8.196, 5.88], [9.592, 9.249, 11.971], [7.151, 5.95, 8.027], [3.136, 3.356, 7.036], [6.902, 0.175, 11.963], [9.757, 3.975, 6.125], [1.301, 6.781, 18.141], [4.71, 3.02, 7.008], [5.227, 0.64, 9.951], [2.061, 4.151, 9.299], [0.182, 9.459, 6.087], [2.316, 7.725, 5.789], [6.136, 0.165, 7.756], [9.752, 8.157, 5.75], [8.655, 4.036, 7.313], [6.038, 0.501, 6.196], [0.613, 6.731, 10.416], [9.465, 2.635, 5.319], [1.911, 4.123, 10.924], [4.958, 1.707, 6.07], [1.26, 6.576, 5.37], [10.224, 6.617, 5.935], [2.152, 6.976, 10.92], [3.973, 0.98, 12.882], [5.567, 2.241, 9.983], [1.119, 3.12, 15.238], [5.891, 5.716, 7.038], [1.317, 1.88, 8.338], [0.708, 3.971, 6.842], [6.343, 10.041, 9.222], [7.162, 1.995, 14.428], [0.189, 0.71, 8.496], [9.818, 6.382, 7.506], [7.493, 7.294, 13.266], [0.458, 9.828, 7.663], [9.933, 0.17, 5.371], [7.151, 2.578, 12.916], [9.016, 1.282, 6.087], [2.374, 2.849, 11.783], [6.062, 6.858, 5.864], [0.203, 0.336, 10.049], [9.345, 1.273, 7.708], [4.539, 5.926, 7.93], [3.244, 7.524, 9.766], [2.402, 7.455, 7.399], [9.362, 6.018, 12.306], [9.585, 5.311, 5.196], [10.25, 0.174, 11.58], [2.648, 5.5, 11.409], [4.741, 8.423, 7.451], [2.167, 8.109, 12.064], [8.828, 6.44, 13.786], [5.104, 2.772, 8.553], [6.019, 7.541, 14.012], [5.697, 9.625, 5.374], [1.774, 3.389, 7.907], [0.315, 4.216, 11.215], [5.662, 4.224, 6.438], [7.437, 2.504, 17.878], [3.788, 7.325, 8.206], [7.882, 9.91, 9.614], [4.4, 4.598, 23.467], [7.9, 9.85, 23.485], [6.15, 1.933, 22.37], [7.9, 0.818, 22.093], [2.691, 7.422, 20.216], [0.723, 1.426, 17.767], [6.152, 8.556, 23.855], [4.401, 3.344, 21.882], [7.904, 8.599, 21.9], [9.853, 7.466, 14.519], [4.695, 5.154, 19.295], [6.148, 5.745, 23.9], [6.147, 0.499, 23.906], [9.291, 4.468, 17.666], [6.172, 2.358, 20.192], [7.958, 3.858, 16.419], [3.068, 5.881, 18.213], [4.896, 4.574, 15.217], [6.215, 7.71, 20.158], [4.4, 0.817, 22.085], [1.29, 10.096, 16.754], [0.848, 8.264, 19.573], [4.4, 9.852, 23.482], [0.9, 0.818, 22.086], [0.9, 4.599, 23.473], [6.315, 6.27, 18.478], [4.402, 8.597, 21.899], [8.002, 3.261, 19.693], [7.898, 4.597, 23.471], [9.246, 1.453, 11.935], [2.65, 0.502, 23.903], [2.816, 0.851, 16.202], [1.966, 9.81, 18.859], [10.302, 8.815, 17.562], [2.652, 7.187, 22.38], [9.646, 3.306, 23.846], [6.364, 5.166, 16.733], [10.417, 10.452, 15.231], [4.006, 3.281, 19.732], [0.774, 0.999, 19.676], [9.653, 8.558, 23.856], [8.224, 8.773, 19.77], [10.022, 9.883, 20.005], [9.66, 2.161, 20.213], [7.901, 6.073, 22.087], [9.649, 1.936, 22.374], [5.742, 0.006, 16.824], [9.652, 7.189, 22.381], [2.652, 5.746, 23.9], [2.187, 8.919, 15.327], [7.603, 10.317, 18.702], [9.631, 7.316, 20.183], [2.559, 1.869, 20.278], [2.651, 3.306, 23.838], [0.895, 3.345, 21.889], [9.651, 0.501, 23.907], [2.65, 1.935, 22.369], [7.9, 3.346, 21.885], [2.382, 4.095, 18.806], [9.65, 5.746, 23.901], [0.902, 6.07, 22.086], [4.803, 10.396, 19.561], [0.9, 8.596, 21.899], [5.91, 1.066, 18.434], [0.9, 9.852, 23.481], [6.151, 7.188, 22.379], [6.149, 3.304, 23.84], [4.373, 8.573, 19.77], [4.513, 7.431, 18.078], [7.438, 5.095, 19.545], [4.401, 6.071, 22.082], [2.65, 8.558, 23.853], [5.267, 6.132, 14.126], [6.243, 8.28, 15.401], [8.635, 2.392, 15.076], [7.832, 7.621, 18.007], [4.409, 2.417, 18.02], [7.527, 8.818, 11.445], [9.877, 6.572, 16.947], [7.912, 9.683, 16.39], [4.014, 9.618, 11.412], [3.394, 4.928, 16.452], [8.523, 5.321, 14.902], [4.431, 10.182, 15.071], [2.25, 2.785, 16.912], [0.057, 1.839, 14.19], [4.051, 3.503, 13.763], [6.915, 0.449, 14.6], [6.212, 2.982, 15.316], [5.287, 8.54, 12.956], [0.776, 8.915, 13.742], [7.166, 2.311, 10.319]]}, "structure_after_r2SCAN": {"cell_angstrom": [10.5, 10.5, 29.0], "elements": "Si O O O O O Si Si Si O O Si O O O O Si O Si O O Si Si O O O Si O O Si O O Si Si O Si O Si O O Si Si Si O O O O O Si O O O O O O O O O Si O O O Si O Si O Si O O O Si O Hf Hf Hf O O O O O O O O O O O O Hf Hf Hf O O Hf Hf Hf O Hf Hf O Hf Hf O O O O O Hf O O O Hf Hf O Hf O O O Hf O Hf O O O O O O O O Hf O O O O O O Hf Hf Hf O Hf O O O O O O O O O Tm La La La O O La Tm Tm O O O O Tm O", "tags": "11100010111010010101100000010100011110001100100101010010101101101001010122221122211221111112112221212121112211112111221221111222221221212221112211111111111111111111", "positions_angstrom": [[10.073, 5.672, 10.894], [8.971, 5.404, 9.746], [5.724, 8.804, 10.019], [1.648, 9.165, 5.471], [3.771, 7.743, 5.093], [7.476, 1.032, 5.734], [3.91, 2.649, 12.496], [8.667, 5.42, 8.147], [7.716, 1.739, 11.656], [1.045, 0.458, 12.581], [4.854, 3.018, 11.198], [5.131, 8.196, 5.88], [9.609, 9.377, 12.037], [7.151, 5.95, 8.027], [3.136, 3.356, 7.036], [7.004, 0.342, 11.906], [9.757, 3.975, 6.125], [1.405, 7.027, 18.072], [4.71, 3.02, 7.008], [5.284, 0.707, 9.963], [2.065, 4.156, 9.295], [0.182, 9.459, 6.087], [2.316, 7.725, 5.789], [6.136, 0.165, 7.756], [9.752, 8.157, 5.75], [8.655, 4.036, 7.313], [6.038, 0.501, 6.196], [0.658, 6.777, 10.364], [9.465, 2.635, 5.319], [1.938, 4.183, 10.924], [4.958, 1.707, 6.07], [1.26, 6.576, 5.37], [10.224, 6.617, 5.935], [2.18, 7.031, 10.907], [4.035, 1.075, 12.847], [5.619, 2.305, 9.983], [1.237, 3.342, 15.15], [5.891, 5.716, 7.038], [1.317, 1.88, 8.338], [0.708, 3.971, 6.842], [6.37, 10.088, 9.234], [7.318, 2.196, 14.355], [0.189, 0.71, 8.496], [9.818, 6.382, 7.506], [7.59, 7.392, 13.281], [0.458, 9.828, 7.663], [9.933, 0.17, 5.371], [7.311, 2.774, 12.836], [9.016, 1.282, 6.087], [2.424, 2.937, 11.813], [6.062, 6.858, 5.864], [0.26, 0.288, 10.028], [9.345, 1.273, 7.708], [4.539, 5.926, 7.93], [3.263, 7.565, 9.753], [2.402, 7.455, 7.399], [9.468, 6.152, 12.302], [9.585, 5.311, 5.196], [10.3, 0.255, 11.564], [2.684, 5.558, 11.388], [4.741, 8.423, 7.451], [2.199, 8.172, 12.043], [8.948, 6.589, 13.782], [5.104, 2.772, 8.553], [6.112, 7.683, 13.991], [5.697, 9.625, 5.374], [1.774, 3.389, 7.907], [0.344, 4.284, 11.222], [5.662, 4.224, 6.438], [7.568, 2.728, 17.806], [3.788, 7.325, 8.206], [7.912, 9.919, 9.591], [4.532, 4.907, 23.351], [8.033, 10.16, 23.37], [6.282, 2.243, 22.255], [8.032, 1.128, 21.977], [2.816, 7.69, 20.112], [0.844, 1.667, 17.672], [6.284, 8.865, 23.739], [4.533, 3.654, 21.766], [8.036, 8.909, 21.784], [9.926, 7.642, 14.534], [4.797, 5.43, 19.19], [6.28, 6.054, 23.784], [6.279, 0.808, 23.791], [9.324, 4.658, 17.714], [6.302, 2.653, 20.078], [8.078, 4.05, 16.355], [3.174, 6.141, 18.118], [5.007, 4.747, 15.178], [6.332, 8.003, 20.039], [4.532, 1.127, 21.969], [1.417, 10.334, 16.691], [0.976, 8.544, 19.493], [4.532, 10.161, 23.366], [1.032, 1.128, 21.97], [1.032, 4.908, 23.357], [6.4, 6.541, 18.368], [4.535, 8.906, 21.783], [8.156, 3.591, 19.568], [8.031, 4.907, 23.355], [9.354, 1.59, 11.821], [2.782, 0.811, 23.787], [2.944, 1.073, 16.119], [2.114, 10.063, 18.763], [10.418, 9.07, 17.502], [2.784, 7.497, 22.264], [9.779, 3.615, 23.73], [6.472, 5.368, 16.649], [10.535, 10.651, 15.159], [4.156, 3.547, 19.622], [0.889, 1.284, 19.593], [9.785, 8.867, 23.74], [8.339, 9.041, 19.672], [10.15, 10.165, 19.91], [9.8, 2.458, 20.101], [8.033, 6.382, 21.971], [9.782, 2.246, 22.259], [5.906, 0.287, 16.722], [9.784, 7.498, 22.265], [2.784, 6.056, 23.784], [2.307, 9.118, 15.291], [7.735, 10.571, 18.592], [9.753, 7.591, 20.055], [2.693, 2.149, 20.161], [2.784, 3.615, 23.722], [1.028, 3.655, 21.773], [9.783, 0.81, 23.791], [2.782, 2.244, 22.253], [8.032, 3.655, 21.77], [2.507, 4.354, 18.704], [9.782, 6.055, 23.785], [1.034, 6.38, 21.97], [4.925, 10.676, 19.456], [1.033, 8.906, 21.783], [6.052, 1.333, 18.342], [1.032, 10.162, 23.366], [6.283, 7.498, 22.263], [6.281, 3.613, 23.724], [4.482, 8.859, 19.66], [4.611, 7.704, 17.968], [7.488, 5.4, 19.493], [4.534, 6.38, 21.966], [2.782, 8.868, 23.737], [5.32, 6.297, 14.07], [6.33, 8.454, 15.36], [8.786, 2.582, 15.013], [7.942, 7.87, 17.898], [4.558, 2.698, 17.89], [7.537, 8.92, 11.492], [9.948, 6.784, 16.999], [8.071, 9.911, 16.305], [4.02, 9.691, 11.397], [3.49, 5.161, 16.36], [8.682, 5.455, 14.881], [4.564, 10.36, 15.042], [2.389, 3.018, 16.831], [0.208, 2.04, 14.088], [4.156, 3.603, 13.756], [7.073, 0.647, 14.497], [6.369, 3.18, 15.239], [5.458, 8.683, 12.881], [0.86, 9.065, 13.748], [7.225, 2.428, 10.247]]}, "notes_on_the_results": {"known_limit": "Where our DFT code holds a lanthanide's 4f shell in the core, it uses pslibrary's PAW files with an added f projector. That projector was set by agreement with VASP, so a repeat in VASP isn't wholly independent. "}, "run_times": ["melt and quench of 2 cells with the learned potential PET-MAD, 64 runs (164 atoms): 2,121 to 5,505 s each on 4 vCPUs (AMD EPYC, Intel Xeon).", "r²SCAN relaxation in our DFT code, 128 runs (164 atoms): 119 to 1,366 s each on 16 vCPUs (AMD EPYC, Intel Xeon).", "HSE06 single point in our DFT code, 4 runs (164 atoms): 464 to 1,400 s each on 16 vCPUs (AMD EPYC, Intel Xeon)."]}